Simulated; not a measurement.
{"material": "amorphous SiO₂/largely crystalline HfO₂ with an oxide layer of 50% Na and 50% Ti", "family": "dipole layers between amorphous silica and largely crystalline hafnia", "design": {"dopant": "Ti", "codopant": "Na", "share": 50}, "added_cations_1e14_per_cm2": {"Na": 3.63, "Ti": 3.63}, "method": "Learned potentials made this structure. NEP89 quenched the two films, and PET-MAD relaxed them, and then, with every mass set to 25 u, melted the middle of the stack at 5000 K, held it at 3200 K for 4.5 ps, cooled it to 1400 K in 9 ps and then to 100 K, and relaxed it. r²SCAN at 500 eV (PAW, Γ point, dipole correction) then relaxed it for up to 12 steps, towards 0.12 eV/Å. Atoms tagged 0 stayed where the potentials put them, and those tagged 2 moved as one body. The undoped stacks' and crystalline oxides' values were calculated beforehand in the DFT code, with the same PAW files. A threshold shift is the vacuum step of a blank, which is the same stack with a layer of HfO₂, less this stack's.", "check_against_measurements": "This method missed its check: for six elements, differences between mean shifts were 0.32 V off, where 0.25 was allowed and predicting no change gives 0.44. That supports a large change's direction, and not its size. The other quantities are unchecked. No measured shift was compared for Na. Measured with Ti alone, in other stacks: about +0.25 V for 1 nm of its oxide (Maeng et al., Applied Physics Letters 96, 082905, 2010).", "limits": "There is no silicon channel, gate metal or fixed charge, and the layer was put at the interface by hand. The potentials have no explicit long-range electrostatics. PET-MAD's energies favour large dipoles more than r²SCAN's do, so it probably exaggerates differences between layers. The slab's free faces can set its gap. The melt's height is fixed by an assumed volume for each oxide, which the added thickness mostly repeats.", "note": "This is one small glass. Its step scatters from glass to glass by 0.6 to 1.2 V, depending on the layer, so only the mean of many is a prediction. A state's shares are as the DFT code divides it among the atoms, and another division would give other shares.", "zero_of_the_shifts": "The blank only adds HfO₂ to HfO₂, which should shift nothing, yet its vacuum step lies 0.26 ± 0.05 V from that of the stack with no layer, for an unknown cause. So the zero of these shifts is unsure by about that much, and those from the blank were mostly more negative than the measured ones.", "threshold_shift_of_all_cells_V": {"mean": -0.97, "standard_error": 0.075, "cells": 127, "mean_from_the_stack_with_no_layer": -0.704}, "r2SCAN": {"vacuum_step_hafnia_less_silica_eV": 0.047, "slab_gap_eV": 3.054, "highest_filled_state_shares": {"O": 0.94, "Si": 0.0, "Hf": 0.04, "Ti": 0.01, "Na": 0.0}, "lowest_empty_state_shares": {"O": 0.18, "Si": 0.01, "Hf": 0.01, "Ti": 0.8, "Na": 0.0}, "threshold_shift_V": -0.843, "largest_force_left_eV_per_angstrom": 0.104, "dopants": {"Na": {"effective_coordination_number": 4.1, "oxygen_bond_angstrom": 2.41, "share_of_its_oxygens_on_Si": 0.6, "share_of_its_oxygens_on_Hf": 0.6}, "Ti": {"effective_coordination_number": 3.94, "oxygen_bond_angstrom": 1.828, "share_of_its_oxygens_on_Si": 0.4, "share_of_its_oxygens_on_Hf": 0.47}}, "Si_O_Si_bridges": 42, "oxygens_on_one_Si": 12, "O_O_bonds": 0}, "structure_from_the_learned_potentials": {"cell_angstrom": [10.5, 10.5, 29.0], "elements": "O Si O O Si O O O Si O O O Si Si O O Si O O Si Si Si O O O O O O O Si Si O O Si O Si Si O Si O O O O O O O Si O O Si O Si O Si O Si O O O Si O O O Si O O Si Si O O O O O O Hf O O Hf O Hf O Hf O O Hf O O O O O O Hf O O Hf Hf O O Hf O Hf O O O O O O Hf Hf Hf O Hf O Hf Hf O Hf O O O O Hf O O O Hf Hf O O Hf O O O Hf O O Hf O O O Hf O O O O Ti Ti O O O Na O Na O O O O Na Ti O Na Ti", "tags": "111010011110011110000000011011011100110100001000111110100110100100001011222122221211212122112121111122112111112221121122112212211222121112221221111111111111111111", "positions_angstrom": [[0.162, 8.458, 12.793], [0.486, 8.68, 11.227], [5.955, 6.123, 9.421], [5.727, 4.44, 7.586], [5.785, 8.394, 11.357], [9.86, 3.636, 6.186], [4.069, 10.345, 7.925], [7.32, 8.173, 10.759], [2.032, 0.751, 10.882], [6.952, 3.864, 10.0], [5.978, 10.146, 16.885], [3.89, 1.062, 5.583], [5.192, 7.603, 6.371], [6.983, 2.417, 13.292], [1.087, 4.719, 10.419], [3.158, 5.932, 9.553], [1.531, 6.076, 9.608], [2.062, 2.992, 5.935], [9.553, 6.292, 6.344], [6.739, 4.906, 8.744], [4.602, 10.347, 6.38], [10.162, 10.208, 6.812], [0.714, 2.523, 8.123], [4.682, 3.587, 5.498], [3.867, 2.398, 7.841], [8.41, 6.241, 15.103], [5.443, 2.103, 12.65], [0.279, 1.008, 6.015], [8.9, 2.226, 9.472], [8.45, 8.641, 9.656], [3.622, 2.554, 6.222], [0.269, 5.674, 12.724], [7.129, 1.326, 14.474], [5.383, 8.64, 16.597], [6.201, 0.14, 6.547], [4.479, 6.776, 9.214], [0.252, 4.352, 11.808], [0.587, 1.476, 10.6], [4.22, 1.172, 8.867], [5.255, 1.306, 10.086], [7.399, 4.626, 5.61], [4.439, 8.884, 5.673], [8.222, 4.952, 8.057], [5.248, 6.187, 5.576], [5.481, 9.94, 11.867], [1.017, 6.368, 8.052], [5.783, 4.693, 5.994], [9.318, 7.638, 8.68], [0.81, 3.127, 12.732], [0.704, 2.785, 14.43], [3.245, 1.111, 11.962], [4.884, 0.945, 11.668], [2.756, 1.05, 9.52], [8.778, 4.847, 6.511], [5.733, 7.376, 12.627], [7.301, 9.563, 7.05], [8.658, 9.953, 6.271], [1.706, 9.71, 11.124], [1.008, 7.338, 10.481], [10.303, 7.266, 7.436], [7.834, 2.058, 11.896], [10.142, 0.188, 8.366], [4.367, 7.405, 7.741], [8.206, 3.063, 10.673], [7.586, 9.566, 8.653], [0.325, 8.695, 6.782], [10.347, 1.604, 9.134], [0.586, 2.57, 6.507], [9.216, 4.177, 11.294], [6.732, 8.081, 6.648], [9.601, 9.278, 10.607], [4.632, 8.024, 10.274], [8.749, 9.507, 21.487], [5.249, 6.784, 21.686], [1.75, 8.258, 23.072], [6.595, 5.451, 19.708], [3.491, 1.862, 23.496], [10.496, 0.422, 21.966], [5.242, 4.254, 21.49], [10.496, 5.67, 21.973], [5.001, 4.572, 17.813], [5.252, 8.257, 23.077], [3.513, 5.764, 19.78], [10.463, 0.425, 19.896], [6.997, 0.42, 21.973], [0.448, 7.256, 17.505], [6.995, 1.86, 23.501], [0.263, 2.894, 19.251], [10.499, 9.553, 23.439], [1.747, 6.783, 21.684], [0.392, 1.196, 14.779], [1.789, 4.546, 19.297], [1.746, 1.534, 21.68], [9.135, 9.291, 17.938], [8.743, 3.006, 23.077], [1.795, 1.375, 19.309], [1.989, 4.382, 17.394], [9.033, 1.29, 17.226], [9.027, 1.689, 19.101], [7.3, 3.917, 13.745], [1.744, 3.006, 23.073], [7.002, 9.553, 23.449], [9.471, 8.902, 15.493], [2.182, 3.227, 14.931], [3.499, 7.114, 23.496], [6.283, 8.35, 19.397], [4.274, 5.395, 14.504], [5.429, 3.487, 19.388], [10.406, 10.409, 16.458], [6.274, 1.765, 16.356], [10.496, 1.859, 23.497], [3.497, 5.67, 21.971], [8.748, 6.784, 21.685], [3.546, 4.375, 16.216], [5.045, 6.608, 18.53], [8.746, 1.537, 21.684], [9.04, 7.351, 16.782], [1.43, 6.532, 15.184], [3.501, 9.556, 23.448], [0.0, 7.111, 23.5], [0.025, 5.484, 19.881], [8.223, 8.796, 19.568], [5.254, 9.504, 21.491], [5.247, 1.533, 21.687], [7.62, 3.15, 19.29], [8.75, 8.257, 23.074], [6.996, 5.669, 21.974], [7.23, 3.428, 16.436], [4.57, 2.563, 15.858], [3.496, 0.42, 21.97], [6.987, 4.302, 23.451], [1.753, 9.505, 21.486], [3.17, 2.968, 19.483], [5.243, 3.008, 23.076], [7.285, 0.252, 19.786], [1.46, 0.8, 17.528], [5.298, 10.189, 19.082], [8.738, 4.256, 21.493], [7.001, 7.11, 23.502], [1.744, 4.255, 21.49], [8.663, 5.009, 19.169], [10.489, 4.302, 23.447], [3.492, 4.305, 23.448], [3.569, 6.47, 16.999], [8.508, 6.993, 18.81], [1.136, 7.036, 13.537], [4.401, 7.074, 13.93], [9.063, 5.098, 17.248], [2.86, 7.312, 12.998], [1.708, 9.208, 16.053], [9.108, 10.221, 13.616], [4.681, 8.456, 15.141], [7.774, 6.02, 12.896], [5.539, 1.701, 18.406], [4.309, 8.665, 17.905], [3.516, 0.281, 19.832], [6.359, 7.385, 16.928], [2.812, 0.916, 15.69], [8.429, 4.458, 15.519], [9.953, 3.667, 14.926], [3.615, 3.422, 13.195], [1.959, 7.559, 16.655]]}, "structure_after_r2SCAN": {"cell_angstrom": [10.5, 10.5, 29.0], "elements": "O Si O O Si O O O Si O O O Si Si O O Si O O Si Si Si O O O O O O O Si Si O O Si O Si Si O Si O O O O O O O Si O O Si O Si O Si O Si O O O Si O O O Si O O Si Si O O O O O O Hf O O Hf O Hf O Hf O O Hf O O O O O O Hf O O Hf Hf O O Hf O Hf O O O O O O Hf Hf Hf O Hf O Hf Hf O Hf O O O O Hf O O O Hf Hf O O Hf O O O Hf O O Hf O O O Hf O O O O Ti Ti O O O Na O Na O O O O Na Ti O Na Ti", "tags": "111010011110011110000000011011011100110100001000111110100110100100001011222122221211212122112121111122112111112221121122112212211222121112221221111111111111111111", "positions_angstrom": [[0.196, 8.514, 12.762], [0.494, 8.706, 11.194], [5.959, 6.127, 9.413], [5.727, 4.44, 7.586], [5.776, 8.398, 11.35], [9.86, 3.636, 6.186], [4.069, 10.345, 7.925], [7.314, 8.164, 10.754], [2.036, 0.764, 10.868], [6.923, 3.837, 9.97], [5.737, 10.267, 16.719], [3.89, 1.062, 5.583], [5.192, 7.603, 6.371], [6.981, 2.47, 13.218], [1.074, 4.736, 10.381], [3.156, 5.941, 9.546], [1.53, 6.09, 9.601], [2.062, 2.992, 5.935], [9.553, 6.292, 6.344], [6.739, 4.906, 8.744], [4.602, 10.347, 6.38], [10.162, 10.208, 6.812], [0.714, 2.523, 8.123], [4.682, 3.587, 5.498], [3.867, 2.398, 7.841], [8.339, 6.349, 14.987], [5.459, 2.128, 12.568], [0.279, 1.008, 6.015], [8.892, 2.222, 9.43], [8.447, 8.638, 9.657], [3.622, 2.554, 6.222], [0.213, 5.706, 12.671], [7.109, 1.4, 14.413], [5.143, 8.764, 16.421], [6.201, 0.14, 6.547], [4.479, 6.776, 9.214], [0.208, 4.394, 11.751], [0.582, 1.468, 10.592], [4.22, 1.172, 8.867], [5.268, 1.291, 10.061], [7.399, 4.626, 5.61], [4.439, 8.884, 5.673], [8.222, 4.952, 8.057], [5.248, 6.187, 5.576], [5.498, 9.947, 11.848], [1.017, 6.368, 8.052], [5.783, 4.693, 5.994], [9.318, 7.638, 8.68], [0.736, 3.145, 12.641], [0.599, 2.846, 14.324], [3.254, 1.109, 11.944], [4.891, 0.943, 11.641], [2.752, 1.075, 9.506], [8.778, 4.847, 6.511], [5.689, 7.388, 12.612], [7.301, 9.563, 7.05], [8.658, 9.953, 6.271], [1.725, 9.716, 11.058], [0.988, 7.358, 10.448], [10.303, 7.266, 7.436], [7.866, 2.053, 11.855], [10.142, 0.188, 8.366], [4.367, 7.405, 7.741], [8.201, 3.065, 10.631], [7.586, 9.566, 8.653], [0.325, 8.695, 6.782], [10.347, 1.604, 9.134], [0.586, 2.57, 6.507], [9.19, 4.217, 11.192], [6.732, 8.081, 6.648], [9.594, 9.293, 10.595], [4.64, 8.042, 10.246], [8.544, 9.689, 21.283], [5.044, 6.966, 21.482], [1.545, 8.44, 22.868], [6.413, 5.611, 19.536], [3.286, 2.044, 23.292], [10.291, 0.604, 21.762], [5.037, 4.436, 21.285], [10.291, 5.852, 21.769], [4.853, 4.665, 17.668], [5.046, 8.439, 22.872], [3.301, 5.945, 19.574], [10.269, 0.596, 19.7], [6.792, 0.602, 21.769], [0.396, 7.338, 17.325], [6.79, 2.042, 23.297], [0.043, 3.068, 19.047], [10.294, 9.735, 23.235], [1.542, 6.965, 21.48], [0.225, 1.27, 14.635], [1.582, 4.727, 19.102], [1.541, 1.716, 21.476], [9.026, 9.398, 17.781], [8.538, 3.188, 22.873], [1.591, 1.547, 19.125], [1.831, 4.541, 17.213], [8.765, 1.399, 17.055], [8.823, 1.847, 18.926], [7.262, 3.989, 13.591], [1.538, 3.188, 22.869], [6.797, 9.735, 23.245], [9.366, 9.017, 15.33], [2.071, 3.262, 14.842], [3.294, 7.296, 23.292], [6.086, 8.493, 19.19], [4.189, 5.404, 14.354], [5.221, 3.601, 19.248], [10.221, 10.548, 16.313], [6.183, 1.898, 16.248], [10.29, 2.041, 23.293], [3.292, 5.852, 21.767], [8.543, 6.966, 21.481], [3.42, 4.477, 16.09], [4.905, 6.725, 18.367], [8.541, 1.719, 21.48], [8.991, 7.461, 16.629], [1.56, 6.678, 15.073], [3.296, 9.738, 23.243], [-0.205, 7.293, 23.296], [-0.172, 5.673, 19.692], [8.037, 8.927, 19.376], [5.049, 9.686, 21.287], [5.042, 1.715, 21.483], [7.412, 3.291, 19.12], [8.545, 8.439, 22.87], [6.791, 5.851, 21.77], [7.07, 3.61, 16.278], [4.496, 2.662, 15.66], [3.291, 0.602, 21.766], [6.782, 4.484, 23.246], [1.548, 9.687, 21.282], [2.966, 3.135, 19.308], [5.038, 3.19, 22.871], [7.1, 0.385, 19.571], [1.261, 0.979, 17.342], [5.081, 10.324, 18.895], [8.532, 4.438, 21.288], [6.796, 7.292, 23.297], [1.538, 4.437, 21.286], [8.478, 5.146, 19.012], [10.284, 4.484, 23.242], [3.287, 4.487, 23.243], [3.515, 6.555, 16.789], [8.308, 7.12, 18.587], [1.16, 7.062, 13.431], [4.28, 7.095, 13.845], [8.989, 5.179, 17.12], [2.837, 7.284, 12.755], [1.579, 9.359, 15.932], [8.999, 10.295, 13.449], [4.419, 8.584, 14.973], [7.701, 6.086, 12.82], [5.345, 1.826, 18.247], [4.039, 8.787, 17.713], [3.304, 0.444, 19.623], [6.124, 7.516, 16.735], [2.71, 0.966, 15.566], [8.353, 4.564, 15.42], [9.874, 3.763, 14.808], [3.679, 3.343, 13.261], [1.944, 7.762, 16.581]]}, "run_times": ["melt and quench of 2 cells with the learned potential PET-MAD, 64 runs (162 atoms): 1,758 to 5,861 s each on 4 vCPUs (AMD EPYC, Intel Xeon).", "r²SCAN relaxation, 127 runs (162 atoms): 90 to 885 s each on 16 vCPUs (AMD EPYC, Intel Xeon).", "HSE06 single point, 4 runs (162 atoms): 445 to 780 s each on 16 vCPUs (AMD EPYC, Intel Xeon)."]}